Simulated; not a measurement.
{"formula": "Tl2Ag5F12", "space_group": "P-1", "property": "relaxed structure and formation energy", "method": {"name": "r²SCAN", "program": "our DFT code", "known_error": "On oxides and halides in our tests, it missed measured formation enthalpies by 0.07 eV per atom and volumes by 1% on average. Its competing phases and elements may have used any of our builds. Put on one zero, their energies agreed within 0.13 meV per atom in nine of ten, but about one magnetic run in fifty ended in another state."}, "notes": ["The values with spin–orbit coupling rest on a further run, with no atom moved and the spins started along c. All the others leave it out. In our tests on six compounds, our DFT code and VASP differed by 0.01 eV per atom on average in the coupling's effect on the formation energy.", "The hull is built from a list of measured and predicted phases of these elements, in the same method. Most of those were relaxed by a learned potential and then loosely by DFT, which in a few left the potential's cell as it was.", "In our tests the cohesive energies of 22 transition metals missed by 0.4 eV per atom on average, and a compound carries its elements' errors in proportion.", "Without spin–orbit coupling, which lowers free atoms of Tl, Pb, Bi and Po, the cohesive energy is too high.", "A label such as Ag1 counts that element's sites, in the structure's order.", "The formation energy is relative to hcp Tl, fcc Ag and F₂ molecules.", "Its gap is called direct or indirect in the zone of the magnetic cell, which is twice as large as the crystal's primitive cell and folds its bands.", "r²SCAN can choose the wrong magnetic order, or give one to a crystal that really has none."], "caution": "Some of these results are doubtful; see the notes after them.", "structure": {"cell": {"a": 5.49, "b": 5.591, "c": 9.699, "alpha": 99.87, "beta": 99.35, "gamma": 101.56}, "sites": [["Tl", "2i", 0.2746, 0.1856, 0.4617], ["Ag", "1a", 0, 0, 0], ["Ag", "2i", 0.1939, 0.5961, 0.2008], ["Ag", "2i", 0.3777, 0.6728, 0.8574], ["F", "2i", 0.0271, 0.791, 0.4127], ["F", "2i", 0.0355, 0.2254, 0.2733], ["F", "2i", 0.2061, 0.3438, 0.9649], ["F", "2i", 0.3345, 0.9087, 0.0806], ["F", "2i", 0.4459, 0.5485, 0.6246], ["F", "2i", 0.4849, 0.0559, 0.6359]], "relaxed_in": "r²SCAN", "before_relaxation": {"source": "a calculated one from the Alexandria database", "space_group": "C2/m", "cell": {"a": 11.906, "b": 6.818, "c": 8.521, "beta": 104.93}, "sites": [["Tl", "4g", 0, 0.2468, 0], ["Ag", "2c", 0, 0, 0.5], ["Ag", "4i", 0.2992, 0, 0.2902], ["Ag", "4i", 0.299, 0, 0.6257], ["F", "4i", 0.0411, 0, 0.8489], ["F", "4i", 0.459, 0, 0.1506], ["F", "8j", 0.1303, 0.2343, 0.5308], ["F", "8j", 0.1734, 0.2538, 0.1526]]}}, "values": {"formation_energy_eV_per_atom": -1.532, "energy_above_hull_meV_per_atom": 39, "cohesive_energy_eV_per_atom": 3.06, "band_gap_eV": 0.53, "gap_is_direct": false, "least_direct_gap_eV": 0.55, "density_g_per_cm3": 6.94, "volume_Å3_per_atom": 14.81, "magnetic_order": "antiferromagnetic", "kind_of_order_is_decided_in_this_method": false, "net_moment_μB_per_formula_unit": 0.0, "formation_energy_with_spin_orbit_eV_per_atom": -1.516, "band_gap_with_spin_orbit_eV": 0.49, "dimensions_of_bonding": 3, "is_polar": false, "nearest_neighbours_Å": {"Ag–F": 2.07, "Tl–F": 2.14}, "neighbours": {"Tl": "7 F at 2.14 to 2.28 Å", "Ag1": "6 F (2 at 2.07, 2 at 2.14 and 2 at 2.69 Å) [AgF₆ octahedron, uneven bonds, angles 84 to 96°]", "Ag2": "7 F at 2.34 to 2.73 Å and 2 Ag at 3.11 Å", "Ag3": "6 F at 2.36 to 2.66 Å and 2 Ag at 3.11 Å", "F1 and F6": "2 Tl at 2.20 to 2.27 Å and 1 Ag at 2.46 to 2.55 Å", "F2": "1 Tl at 2.14 Å and 3 Ag (1 at 2.35, 1 at 2.63 and 1 at 2.69 Å)", "F3": "5 Ag at 2.14 to 2.66 Å", "F4": "4 Ag (1 at 2.07 and 3 at 2.34 to 2.46 Å)", "F5": "2 Tl at 2.27 and 2.28 Å and 2 Ag at 2.36 and 2.73 Å"}, "shortest_distances_of_other_pairs_Å": {"Tl–Tl": 3.56, "Tl–Ag": 3.7}, "lowest_mixture_of_other_formulas": [{"formula": "TlAg2F5", "space_group": "Pnma", "share_of_atoms": 0.842, "formation_energy_eV_per_atom": -1.617, "structure_is_from": "Alexandria"}, {"formula": "AgF2", "space_group": "Pbca", "share_of_atoms": 0.158, "formation_energy_eV_per_atom": -1.328, "structure_is_from": "the Materials Project"}], "energy_above_that_mixture_meV_per_atom": 39}, "notes_on_the_results": {"notes": ["DFT reaches this structure both by itself and after a learned potential has taken the relaxation's first steps. No distortion of lower symmetry was looked for, except any that an order of spins or orbitals brings, so the crystal may be unstable against one.", "The crystal's relaxation began in space group C2/m with 19 atoms in the primitive cell, and didn't keep that symmetry.", "Through its 7 F, Tl shares edges with 3 Tl and 3 Ag, and corners with 5 Ag. Through its 6 F, Ag1 shares edges with 8 Ag, and corners with 2 Tl and 2 Ag (Ag–F–Ag 164°). Through its 7 F, Ag2 shares edges with 3 Tl and 6 Ag, and corners with 1 Tl and 2 Ag. Through its 6 F, Ag3 shares edges with 7 Ag, and corners with 3 Tl and 3 Ag (Ag–F–Ag 137 to 175°).", "Another structure of this formula, one from Alexandria in space group C2/m, lies 29 meV per atom above the crystal.", "The magnetic order is undecided, since the lowest states are too close to rank with confidence.", "Spin–orbit coupling changes the gap by at most a third, and on average narrows the direct gaps by under a third of the least one, so the bands are taken not to be inverted by it. Its band edges weren't searched for again with spin–orbit coupling, so its gap with that may be too wide.", "Without a U, the gap in r²SCAN of a compound with moments on an open d shell can be several times too narrow."]}, "run_times": {"relaxation_and_ground_state": ["The learned potential PET-MAD, first guess at the structure, which DFT may not use (19 atoms): 19 s on 4 vCPUs (AMD EPYC).", "Our DFT code, r²SCAN single point, 3 runs (19 atoms): from 15 s (48 k-points, light settings) to 31 s (30 k-points, spin-polarised) on 4 vCPUs (Intel Xeon), summing to 75 s.", "Our DFT code, r²SCAN single point, 32 runs (spin-polarised): from 6 s (19 atoms, 48 k-points, light settings) to 2.0 min (38 atoms, 84 k-points) on 16 vCPUs, summing to 15 min.", "Our DFT code, r²SCAN relaxation, 9 runs (spin-polarised): from 11 s (19 atoms, 36 k-points, 2 steps) to 11 min (38 atoms, 36 k-points, 27 steps) on 16 vCPUs, summing to 17 min.", "Our DFT code, r²SCAN single point with band energies, 3 runs (38 atoms, spin-polarised): from 45 s (30 k-points, bands at 12 k-points) to 4.3 min (84 k-points, bands at 176 k-points) on 16 vCPUs (Intel Xeon), summing to 7.6 min.", "Our DFT code, r²SCAN+SOC single point with band energies (38 atoms, 30 k-points, bands at 12 k-points): 3.2 min on 16 vCPUs (Intel Xeon).", "Together these used 11 vCPU-hours."]}}